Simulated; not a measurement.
{"formula": "C10H10Cl2N2S2Zn", "space_group": "C2/c", "property": "electric field gradients and quadrupole couplings", "method": {"name": "r²SCAN+rVV10", "program": "dft", "known_error": "In our tests on 74 crystals, 83 quadrupole couplings of various elements lay typically 10% from the measured ones, and within 25% four times in five, though small ones can be far off."}, "notes": ["The gradients are for atoms at rest. Vzz is the tensor's principal value of largest size. A coupling is the size of eQVzz/h, for the isotope's tabulated quadrupole moment Q (Stone, IAEA, INDC(NDS)-0833, 2021). A site's number counts its element's sites in the structure's order.", "Our tests had no ²H, and no ¹⁴N in a molecule. Where water or a CH₃, NH₃ or NH₄ group turns, a measured coupling is an average, and can be far smaller.", "The remaining notes are on the crystal's structure and ground state.", "In a crystal of molecules, the gap in r²SCAN+rVV10 was typically 35 to 45% narrower than by G₀W₀ in our tests."], "caution": "Some of these results are doubtful; see the notes after them.", "values": {"sites": {"N": {"Vzz_1e21_V_per_m2": 2.8, "asymmetry": 0.94, "isotope": "14N", "quadrupole_coupling_size_MHz": 1.38, "highest_NQR_line_MHz": 1.36}, "H1": {"Vzz_1e21_V_per_m2": 2.7, "asymmetry": 0.09, "isotope": "2H", "quadrupole_coupling_size_MHz": 0.187, "highest_NQR_line_MHz": 0.144}, "H2": {"Vzz_1e21_V_per_m2": 2.9, "asymmetry": 0.07, "isotope": "2H", "quadrupole_coupling_size_MHz": 0.2, "highest_NQR_line_MHz": 0.154}, "H3": {"Vzz_1e21_V_per_m2": 2.81, "asymmetry": 0.04, "isotope": "2H", "quadrupole_coupling_size_MHz": 0.194, "highest_NQR_line_MHz": 0.148}, "H4": {"Vzz_1e21_V_per_m2": 2.72, "asymmetry": 0.16, "isotope": "2H", "quadrupole_coupling_size_MHz": 0.188, "highest_NQR_line_MHz": 0.149}, "H5": {"Vzz_1e21_V_per_m2": 2.84, "asymmetry": 0.09, "isotope": "2H", "quadrupole_coupling_size_MHz": 0.197, "highest_NQR_line_MHz": 0.152}, "Zn": {"Vzz_1e21_V_per_m2": -0.58, "asymmetry": 0.06, "isotope": "67Zn", "quadrupole_coupling_size_MHz": 1.7, "highest_NQR_line_MHz": 0.509}, "C1": {"Vzz_1e21_V_per_m2": 2.62, "asymmetry": 0.17}, "C2": {"Vzz_1e21_V_per_m2": -3.59, "asymmetry": 0.69}, "C3": {"Vzz_1e21_V_per_m2": 4.19, "asymmetry": 0.02}, "C4": {"Vzz_1e21_V_per_m2": 2.56, "asymmetry": 0.45}, "C5": {"Vzz_1e21_V_per_m2": -2.6, "asymmetry": 0.61}, "S": {"Vzz_1e21_V_per_m2": 19.7, "asymmetry": 0.17, "isotope": "33S", "quadrupole_coupling_size_MHz": 33.1, "highest_NQR_line_MHz": 16.6}, "Cl": {"Vzz_1e21_V_per_m2": 10.2, "asymmetry": 0.32, "Vzz_axis": "towards a neighbouring Zn", "isotope": "35Cl", "quadrupole_coupling_size_MHz": 20.1, "highest_NQR_line_MHz": 10.2}}}, "structure": {"cell": {"a": 9.179, "b": 11.3, "c": 13.427, "beta": 111}, "sites": [["N", "8f", 0.1231, 0.1949, 0.3775], ["H", "8f", 0.0397, 0.1877, 0.049], ["H", "8f", 0.0603, 0.4092, 0.0442], ["H", "8f", 0.1134, 0.4704, 0.8863], ["H", "8f", 0.1256, 0.1036, 0.3764], ["H", "8f", 0.216, 0.0701, 0.6928], ["Zn", "4e", 0, 0.8015, 0.25], ["C", "8f", 0.0203, 0.368, 0.4243], ["C", "8f", 0.0272, 0.2469, 0.4204], ["C", "8f", 0.1159, 0.4338, 0.3841], ["C", "8f", 0.2125, 0.3785, 0.3399], ["C", "8f", 0.2164, 0.2548, 0.3355], ["S", "8f", 0.1753, 0.3289, 0.7192], ["Cl", "8f", 0.116, 0.0835, 0.8965]], "relaxed_in": "r²SCAN+rVV10", "starting_structure": "a measured one from the Crystallography Open Database"}, "ground_state": {"method": "r²SCAN+rVV10", "program": "dft", "energy_above_hull_meV_per_atom": 202, "magnetic_order": "none"}, "notes_on_the_results": {"notes": ["By Löwdin's projections, Cl's p orbital along the axis of Vzz holds 1.81 electrons, and the two across it 1.94 each on average. These counts move charge from anions to cations, so they compare only between sites with like neighbours, and to about 0.03 electron. In our tests an imbalance of under 0.2 electron followed the gradient poorly.", "Where the asymmetry is near 1, Vzz's sign and axis say little.", "The remaining notes are on the crystal's structure and ground state.", "Its volume ends 6% smaller than in the measured structure from which it began. The calculation leaves out thermal and zero-point expansion."]}, "run_times": {"this_property": ["r²SCAN+rVV10 single point with electric field gradients (54 atoms, 75 k-points): 22 s on 16 vCPUs (AMD EPYC).", "r²SCAN+rVV10 single point (54 atoms, 75 k-points): 28 s on 16 vCPUs (AMD EPYC).", "Together these used 13 vCPU-minutes."]}}